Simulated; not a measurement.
{"formula": "Ir5In2B4", "space_group": "Cm", "property": "orbital make-up of the electronic states", "method": {"name": "r²SCAN, with Löwdin's projections of the states", "program": "our DFT code", "known_error": "In our tests on 61 crystals, our DFT code and VASP agreed within 0.05 eV on a centre and 1 point on a share nine times in ten, but another choice of orbitals often changes a share by 10 to 60% of itself, and typically moves a centre by 0.1 eV, or by 0.3 for an early metal's d and 0.7 for a metal's p."}, "notes": ["Our DFT code projects the states on free atoms' orbitals, made orthogonal by Löwdin's method, and our own script averages over energy, so counts and shares are approximate.", "A shell's centre is the mean energy of the middle 80% of its filled states, over all its element's atoms, and its marks are the means around their 10% and 90% points. Its count includes its share of the bonds, so a formally empty shell has one too.", "Energies are from the Fermi level, and states are counted down to −12 eV, or −17 for In 5s, In 5p and B 2p. A shell may have gaps between its marks, so its centre is a mean and needn't be a level. Weight in a distant band can pull a mark far out, and the centre too.", "Densities of states are of both spins, and are converged to about 5%, except beside narrow peaks and in dips. Those at the Fermi level are averaged over about 0.1 eV, so beside a steep edge they take in its tail.", "The rest of the states lies in shells that aren't named, such as most elements' outer s, or in no orbital, as between the atoms. Most metals' empty p shells aren't projected on, so their neighbours' counts and shares take in part of that weight.", "These states are calculated without spin–orbit coupling, which would split In 5p and Ir 5d."], "structure": {"cell": {"a": 5.492, "b": 9.516, "c": 6.191, "beta": 114.51}, "sites": [["Ir", "2a", 0, 0, 0], ["Ir", "4b", 0.0905, 0.2603, 0.4911], ["Ir", "4b", 0.3437, 0.2185, 0.985], ["In", "2a", 0.4452, 0, 0.7207], ["In", "2a", 0.7027, 0, 0.2639], ["B", "4b", 0.2025, 0.1548, 0.2544], ["B", "4b", 0.4483, 0.3476, 0.7312]], "relaxed_in": "r²SCAN", "starting_structure": "a calculated one from the Alexandria database"}, "values": {"filled_shells": {"Ir 5d": {"electrons_per_atom": 7.8, "centre_eV": -4.37, "lower_mark_eV": -7.8, "upper_mark_eV": -1.8}, "In 5s": {"electrons_per_atom": 1.0, "centre_eV": -6.7, "lower_mark_eV": -9.6, "upper_mark_eV": -2.1}, "In 5p": {"electrons_per_atom": 1.8, "centre_eV": -5.05, "lower_mark_eV": -10.3, "upper_mark_eV": -1.3}, "B 2p": {"electrons_per_atom": 2.4, "centre_eV": -5.61, "lower_mark_eV": -8.8, "upper_mark_eV": -2.1}}, "states_at_the_fermi_level_per_eV_per_atom": 0.27, "mean_states_per_eV_per_atom_in_ranges_from_the_fermi_level": {"−1.5 to 0 eV": 0.23, "−0.3 to 0 eV": 0.23, "0 to 0.3 eV": 0.24, "0 to 1.5 eV": 0.42}, "shares_at_the_fermi_level_percent": {"Ir 5d": 60, "B 2p": 13, "In 5p": 12, "In 5s": 4, "the rest": 10}, "states_at_the_fermi_level_per_eV_per_atom_of_its_element": {"Ir 5d": 0.36, "In 5s": 0.061, "In 5p": 0.18, "B 2p": 0.095}}, "ground_state": {"method": "r²SCAN", "program": "our DFT code", "energy_above_hull_meV_per_atom": 70, "magnetic_order": "none"}, "notes_on_the_results": {"notes": ["Within 1.5 eV of the Fermi level the density of states, per eV and atom and averaged over about 0.1 eV, is highest (0.60) at +0.55 eV. Within 1.5 eV of the Fermi level it is lowest (0.096) at −0.50 eV."]}, "run_times": {"this_property": ["Our DFT code, r²SCAN single point with density of states (11 atoms, 448 k-points, 2,700-point k-mesh for the density of states): 90 s on 16 vCPUs (AMD EPYC)."]}}